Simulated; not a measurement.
{"formula": "Hf3Mn2In3", "space_group": "P-62m", "property": "plasma frequency and Fermi velocity", "method": {"name": "r²SCAN", "program": "The DFT code and BoltzTraP2 26.3.1", "known_error": "In our tests on 28 metals, its plasma frequencies missed the measured ones by 13% in the median and were mostly too high, most of all in the magnets Fe and FeSn, at 1.7 and 2.6 times the measured."}, "notes": ["BoltzTraP2 interpolated the bands from 315 irreducible k-points. The sums over the Fermi surface are at 300 K, without spin–orbit coupling. The plasma frequency is Drude's, unscreened. All electrons are taken to have one mean free path λ, which isn't calculated. Correlations that make electrons heavier are left out.", "These are the figures of the magnetic order that is given, and can change much with that order.", "The remaining notes are on the crystal's structure and ground state.", "r²SCAN can give a metal moments that are too large, or that the real one lacks, and can choose the wrong order."], "values": {"plasma_frequency_eV": 3.35, "rms_fermi_velocity_1e5_m_per_s": 3.95, "resistivity_times_mean_free_path_1e-16_ohm_m2": 19.5, "lowest_plasma_frequency_eV": 2.26, "highest_plasma_frequency_eV": 4.85, "resistivity_times_mean_free_path_along_best_axis_1e-16_ohm_m2": 10.2, "resistivity_times_mean_free_path_along_worst_axis_1e-16_ohm_m2": 35.8, "spin_polarisation_of_current_percent": 33}, "structure": {"cell": {"a": 7.41, "c": 3.323}, "sites": [["Hf", "3f", 0.4158, 0, 0], ["Mn", "2d", "1/3", "2/3", 0.5], ["In", "3g", 0.7622, 0, 0.5]], "relaxed_in": "r²SCAN", "starting_structure": "a calculated one from the Alexandria database"}, "ground_state": {"method": "r²SCAN", "program": "dft", "energy_above_hull_meV_per_atom": 49, "magnetic_order": "ferromagnetic"}, "notes_on_the_results": {"notes": ["The plasma frequency is 2.26 eV in the ab plane and 4.85 along c, with a root mean square of 3.35.", "The resistivity times λ is 35.8 × 10⁻¹⁶ Ω m² in the ab plane and 10.2 along c, with a harmonic mean of 19.5.", "The mean plasma frequency is 2.73 eV for the majority spin and 1.94 eV for the minority spin, which add in squares. In these sums the two spins have 0.22 and 0.33 states per eV and atom, with root-mean-square velocities of 5.08 and 2.96 × 10⁵ m/s. With one relaxation time, the current's spin polarisation is 33%, in favour of the majority spin."]}, "run_times": {"this_property": ["r²SCAN single point with band energies, 5 runs (8 atoms, 735 k-points, spin-polarised): from 13 s (bands at 64 k-points) to 1.7 min (bands at 320 k-points) on 16 vCPUs, summing to 3.9 min.", "BoltzTraP2, band interpolation and Boltzmann transport, 3 runs (8 atoms, 13 bands): from 7 s (64 irreducible k-points) to 9 s (132 irreducible k-points) on 4 vCPUs (Intel Xeon), summing to 24 s.", "Together these used 64 vCPU-minutes."]}}